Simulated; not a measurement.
{"formula": "LiCuSnS3", "space_group": "P2_1/m", "property": "refractive index and optical absorption", "method": {"name": "r²SCAN by independent particles, moved to HSE06's gap, without excitons, local fields, phonons or spin–orbit coupling", "program": "dft", "known_error": "In our tests on 54 crystals with direct gaps over 1.2 eV, it missed the refractive index measured below the gap by 3% on average, while Abbe numbers were about a quarter too high, and absorption near the edge was often only half the measured."}, "notes": ["The onsets share the error of HSE06's gap. In our tests on 80 compounds of Cu or Ag, HSE06 missed the measured gap by 0.35 eV on average, and was usually too narrow.", "Coordinates of k are in the reciprocal axes of the conventional cell.", "The remaining notes are on the crystal's structure and ground state.", "r²SCAN puts Cu's and Ag's filled d levels too high, so such a compound's gap is typically 0.6 to 1.1 eV too narrow, and can close."], "caution": "Some of these results are doubtful; see the notes after them.", "values": {"refractive_index_at_long_wavelengths": 2.73, "electronic_permittivity": 7.46, "refractive_index_at_589_nm": 3.18, "refractive_index_at_589_nm_by_polarisation": {"at 26° from a": 2.66, "along b": 2.85, "at 40° from c": 3.9}, "birefringence_at_long_wavelengths": 0.575, "birefringence_at_589_nm": 1.249, "abbe_number": null, "onset_of_direct_absorption_at_1_per_μm_eV": 1.19, "onset_above_band_gap_eV": 0.04, "onset_of_direct_absorption_at_10_per_μm_eV": 2.28, "direct_absorption_at_589_nm_per_μm": 8.0, "efficiency_of_an_ideal_solar_cell_0.5_μm_thick_by_direct_absorption_percent": 29.0}, "structure": {"cell": {"a": 6.673, "b": 3.746, "c": 9.623, "beta": 104.06}, "sites": [["Li", "2e", 0.1682, 0.25, 0.2115], ["Cu", "2e", 0.8927, 0.25, 0.4428], ["Sn", "2e", 0.3613, 0.25, 0.8309], ["S", "2e", 0.5487, 0.25, 0.3235], ["S", "2e", 0.7299, 0.25, 0.997], ["S", "2e", 0.9897, 0.25, 0.6851]], "relaxed_in": "r²SCAN", "starting_structure": "a calculated one from the Alexandria database"}, "ground_state": {"method": "r²SCAN", "program": "dft", "energy_above_hull_meV_per_atom": 57, "magnetic_order": "none"}, "notes_on_the_results": {"notes": ["Every transition is moved up by 0.69 eV, which makes the least direct gap 1.15 eV, as in HSE06. That is also its band gap.", "The transition across r²SCAN's least direct gap, at the zone-boundary point k = (0, 0, 0.5), is weak: its Kane energy 2|p|²/m is 0.11 eV, as a mean over polarisations. No transition at that point up to 3.0 eV higher has a mean Kane energy of 1 eV.", "Some polarisation reaches 1 per μm at 1.15 eV, and at 1.81 eV all of them do, a spread of 0.67 eV. The first polarisation lies along b and the last along b, 0° apart. In between, the strongest absorption falls back to 2.0 per μm, at 1.66 eV.", "Up to 8 eV, the mean ε₂, smoothed by 0.1 eV, has peaks of 6.2 at 2.7 eV and 11 at 7.1 eV.", "Light of 589 nm lies above the direct gap, so the index there is the real part of a complex one, which we haven't tested and which can change fast with the wavelength. The mean index doesn't rise from 656 nm to 486, where it is 3.11 and 3.11, so it has no Abbe number.", "Sunlight (AM1.5G) offers 42.6 mA/cm² above the band gap of 1.15 eV, of which a film 500 nm thick on a mirror, with no reflection at its front, absorbs 37.1. With only the radiative loss of a perfect absorber with that gap, a film's efficiency would be 29.0%. That is as uncertain as the absorption near the edge.", "The shift exceeds the gap that it corrects, so the strength of the absorption near the edge is uncertain."]}, "run_times": {"this_property": ["HSE06 single point with band energies (12 atoms, 72 k-points, bands at 3 k-points): 29 s on 16 vCPUs (Intel Xeon).", "r²SCAN single point with independent-particle optics (12 atoms, 144 k-points, 72-point k-mesh for the optics, 100 bands, k·p interpolation between the k-points): 86 s on 4 vCPUs (Intel Xeon).", "r²SCAN single point with independent-particle optics (12 atoms, 144 k-points, 1 k-point for the optics, 15 empty bands): 49 s on 4 vCPUs (Intel Xeon).", "Together these used 17 vCPU-minutes."]}}